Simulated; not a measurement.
{"formula": "BAs", "crystal": "BAs", "space_group": "F-43m", "property": "how much a point defect lowers the lattice thermal conductivity", "of": {"defect": "Se on As's site", "site": "4c (0.25, 0.25, 0.25)", "charge": 1, "unpaired_electrons": 0, "guest's_distance_from_that_site_in_r²SCAN_Å": 0.0, "masses_amu": {"Se": 79.0, "As": 74.9}, "1e20_per_cm3_as_percent_of_the_atoms": 0.14}, "series": ["Defects on As's site in BAs, at a charge of +1, as scatterers of heat", "Se on As's site in BAs, at each charge, as a scatterer of heat", "Se on As's site in different crystals, at a charge of +1, as a scatterer of heat"], "method": {"programs": "VASP 6.6.1 for the forces, phono3py 4.13 for three-phonon scattering and the Boltzmann equation, FourPhonon 1.3 for four-phonon scattering, and our own scripts for the sum over the three lowest branches, isotope scattering (by Tamura's formula), relaxations, force constants and T-matrix", "steps": ["The defect's spin and starting structure were taken from a separate search of ours in VASP, among several structures.", "It was relaxed in r²SCAN in supercells of 64 and 216 sites, and from r²SCAN's structure in HSE06 and in PBEsol in 64, each at that method's own lattice constants, in a uniform background charge. Since one k-point can distort a defect in the small supercell, r²SCAN relaxed it there with 4 symmetric ones, and the force that one alone then leaves was taken out of the other two methods' relaxations. Its distances and stretching constants are given for the large supercell in r²SCAN, and for the small one in the other two.", "In each of those, force constants were calculated for the guest and its first neighbours, and for any far-moved or spin-bearing atoms and their neighbours, by moves of ±0.02 Å, with symmetry used for equivalent atoms. In r²SCAN's small supercell that was done for the nearest 17 atoms, out to about the second neighbours, and every method takes the outer ones' part from there. HSE06 and PBEsol take the change from the small supercell to the large one from r²SCAN. Further out, to about 9 Å, the change in the force constants comes from the defect's strain and the pure crystal's third-order constants.", "Each phonon's rate of scattering is the T-matrix's, which holds to all orders for one defect in an endless crystal (after Mingo and others, 2010). It's averaged over the defect's orientations, multiplied by the concentration, and added to the phonon's other rates. A rate that is given for a frequency is a weighted mean over the phonons within about 12% of it, each scaled to it as the fourth power (or within about 20% and as the square, for the pure crystal's). So near a sharp resonance it can be far from the rate at that very frequency. Mass and bonds interfere, so their separate parts don't add up to the whole. A resonance here is a frequency at which one scattering channel's phase shift rises through an odd multiple of π/2, where that channel scatters as strongly as it can. It may be sharp or very broad, and is counted only if the shift goes on by at least 0.1π before it falls back. The shifts are found with the crystal's spectrum smoothed over about 0.2% of its highest frequency, so a resonance that needs a sharper feature of that spectrum, such as a flat band's edge, isn't counted. In 200 tests on coarser grids of frequencies and wavevectors, 96% gave the same result within 3%. In the others the lowest resonance moved by up to 60%, or was found on only one grid.", "The pure crystal was relaxed in each method, at 0 K and with no thermal expansion. HSE06's was relaxed in r²SCAN with the hybrid's change in the forces and stress added, as found in a supercell of 64 atoms.", "Its harmonic force constants come from moving each atom by ±0.02 Å, in r²SCAN in a supercell of 216 atoms. HSE06's and PBEsol's are those, plus the method's own difference from r²SCAN in 64 atoms. Each supercell has one k-point, away from Γ, and a cutoff of 420 eV. The dipoles' long-range part has VASP's Born charges in PBEsol, and the electronic permittivity in r²SCAN from our DFT code.", "Its third- and fourth-order constants were fitted to the forces in small, randomly shaken supercells, in r²SCAN and in PBEsol. HSE06 has no fit of its own. It takes r²SCAN's, with the third order multiplied by 1.04, the ratio of the two methods' cubic forces in one shaken supercell.", "The conductivity is the lattice's alone, with three-phonon, four-phonon and natural isotope scattering, and is a mean over directions unless one is named. Relaxation times were summed over a mesh of 29,791 wavevectors, except in the three lowest branches, which our own script summed over 6,000 distinct ones that crowd towards Γ. There the three- and four-phonon rates are interpolated, with the three-phonon ones near Γ calculated on meshes two and four times as fine. For longer waves than were calculated, both are taken to fall as the square of the frequency. What the full solution of the Boltzmann equation adds to the relaxation times' result was taken from a mesh of 9,261 wavevectors, and the tunnelling between branches was added."], "known_error": "This method missed our pass mark against measurements at 300 K. For 11 impurities that give few free carriers, r²SCAN's added thermal resistivity is typically off by a factor of 1.6, either way, where the mark was 1.5. The worst three are off by 2.5 to 3, and the conductivity itself typically by 22%. Of 21 pairs of their samples that differ clearly, 15 are in the right order. A twelfth impurity gave no result. It's much worse for dopants that give free carriers. For five in Si, 3C-SiC and GaN, the measured added resistivity is typically four times r²SCAN's, and can be far more, probably because the carriers' own scattering is left out. So these values aren't those of a crystal with that many free carriers. The change in the force constants is cut off beyond the nearest atoms, in every method alike. Against r²SCAN's own forces for a frozen sound wave, on ten dopants, that put the bonds' part of the scattering off by about 10% in the middle of the acoustic band, and by a typical factor of 1.5 (2.7 at worst) at the lowest frequencies tested, either way. Against published calculations of 12 defects, r²SCAN's added resistivity is within 40% for nine. For three shallow dopants it's about two to four times smaller than theirs, which we haven't explained."}, "results": {"r²SCAN": {"mean_conductivity_at_300_K_without_free_carriers_W_per_m_K": {"pure": 1450, "1e17 per cm³": 1440, "1e18 per cm³": 1420, "1e19 per cm³": 1270, "1e20 per cm³": 694, "1e21 per cm³": 221}, "defects_per_cm3_that_lower_it_by": {"a tenth": 8e+18, "half": 9.1e+19}, "with_1e20_defects_per_cm3": {"fall_at_300_K_percent": 52, "added_thermal_resistivity_at_300_K_m_K_per_kW": 0.75, "conductivity_at_300_K_with_part_of_the_scattering_W_per_m_K": {"the change of mass alone": 1260, "the change of the bonds alone": 852}, "other_conductivities_W_per_m_K": {"at 200 K": {"pure": 2620, "with_defects": 915}, "at 400 K": {"pure": 882, "with_defects": 533}, "at 600 K": {"pure": 435, "with_defects": 333}, "with boundaries that limit free paths to 20 nm, at 300 K": {"pure": 24.7, "with_defects": 23.9}, "with boundaries that limit free paths to 100 nm, at 300 K": {"pure": 111, "with_defects": 98.4}, "with boundaries that limit free paths to 1000 nm, at 300 K": {"pure": 617, "with_defects": 398}}, "below_which_half_of_the_heat_is_carried_by_relaxation_times_at_300_K": {"frequency_THz": {"pure": 5.7}, "free_path_nm": {"pure": 870}}, "mean_scattering_rates_of_phonons_at_300_K_per_ns": {"1.5 THz": {"by_the_defects": 0.0084, "by_their_mass_alone": 0.00069, "by_their_bonds_alone": 0.0077, "in_the_pure_crystal": 3.8}, "2 THz": {"by_the_defects": 0.026, "by_their_mass_alone": 0.0024, "by_their_bonds_alone": 0.024, "in_the_pure_crystal": 7.9}, "3 THz": {"by_the_defects": 0.14, "by_their_mass_alone": 0.016, "by_their_bonds_alone": 0.12, "in_the_pure_crystal": 8.1}, "4 THz": {"by_the_defects": 0.69, "by_their_mass_alone": 0.095, "by_their_bonds_alone": 0.52, "in_the_pure_crystal": 4.7}, "6 THz": {"by_the_defects": 4.2, "by_their_mass_alone": 0.6, "by_their_bonds_alone": 2.2, "in_the_pure_crystal": 3.8}, "8 THz": {"by_the_defects": 12, "by_their_mass_alone": 0.73, "by_their_bonds_alone": 7.8, "in_the_pure_crystal": 9.2}}}, "lowest_resonance": "none up to 8.8 THz, below which over 90% of the pure crystal's heat is carried", "the_guest's_neighbours": [{"to": "4 B", "distance_Å": 2.12, "stretching_constant_eV_per_Å2": 4.5}], "As's_neighbours_in_the_pure_crystal": [{"to": "4 B", "distance_Å": 2.07, "stretching_constant_eV_per_Å2": 8.2}], "principal_stiffnesses_against_moving_that_atom_alone_eV_per_Å2": {"Se": [15.9, 15.9, 15.9], "As in the pure crystal": [20.2, 20.2, 20.2]}}, "HSE06": {"mean_conductivity_at_300_K_without_free_carriers_W_per_m_K": {"pure": 1620, "1e17 per cm³": 1620, "1e18 per cm³": 1600, "1e19 per cm³": 1450, "1e20 per cm³": 831, "1e21 per cm³": 268}, "defects_per_cm3_that_lower_it_by": {"a tenth": 9.3e+18, "half": 1.1e+20}, "with_1e20_defects_per_cm3": {"fall_at_300_K_percent": 49, "added_thermal_resistivity_at_300_K_m_K_per_kW": 0.59, "conductivity_at_300_K_with_part_of_the_scattering_W_per_m_K": {"the change of mass alone": 1390, "the change of the bonds alone": 1000}, "other_conductivities_W_per_m_K": {"at 200 K": {"pure": 2810, "with_defects": 1090}, "at 400 K": {"pure": 1010, "with_defects": 638}, "at 600 K": {"pure": 505, "with_defects": 395}, "with boundaries that limit free paths to 20 nm, at 300 K": {"pure": 25.3, "with_defects": 24.6}, "with boundaries that limit free paths to 100 nm, at 300 K": {"pure": 114, "with_defects": 104}, "with boundaries that limit free paths to 1000 nm, at 300 K": {"pure": 657, "with_defects": 453}}, "below_which_half_of_the_heat_is_carried_by_relaxation_times_at_300_K": {"frequency_THz": {"pure": 5.8}, "free_path_nm": {"pure": 960}}, "mean_scattering_rates_of_phonons_at_300_K_per_ns": {"1.5 THz": {"by_the_defects": 0.0062, "by_their_mass_alone": 0.00066, "by_their_bonds_alone": 0.0056, "in_the_pure_crystal": 3.2}, "2 THz": {"by_the_defects": 0.019, "by_their_mass_alone": 0.0022, "by_their_bonds_alone": 0.017, "in_the_pure_crystal": 6.8}, "3 THz": {"by_the_defects": 0.1, "by_their_mass_alone": 0.015, "by_their_bonds_alone": 0.088, "in_the_pure_crystal": 7.6}, "4 THz": {"by_the_defects": 0.5, "by_their_mass_alone": 0.088, "by_their_bonds_alone": 0.41, "in_the_pure_crystal": 4.7}, "6 THz": {"by_the_defects": 3.2, "by_their_mass_alone": 0.59, "by_their_bonds_alone": 1.8, "in_the_pure_crystal": 3.5}, "8 THz": {"by_the_defects": 9.2, "by_their_mass_alone": 0.67, "by_their_bonds_alone": 5.6, "in_the_pure_crystal": 8.4}}}, "lowest_resonance": "none up to 8.9 THz, below which over 90% of the pure crystal's heat is carried", "the_guest's_neighbours": [{"to": "4 B", "distance_Å": 2.1, "stretching_constant_eV_per_Å2": 5.3}], "As's_neighbours_in_the_pure_crystal": [{"to": "4 B", "distance_Å": 2.06, "stretching_constant_eV_per_Å2": 8.9}], "principal_stiffnesses_against_moving_that_atom_alone_eV_per_Å2": {"Se": [17.2, 17.2, 17.2], "As in the pure crystal": [21.1, 21.1, 21.1]}}, "PBEsol": {"mean_conductivity_at_300_K_without_free_carriers_W_per_m_K": {"pure": 1250, "1e17 per cm³": 1250, "1e18 per cm³": 1240, "1e19 per cm³": 1160, "1e20 per cm³": 750, "1e21 per cm³": 261}, "defects_per_cm3_that_lower_it_by": {"a tenth": 1.4e+19, "half": 1.6e+20}, "with_1e20_defects_per_cm3": {"fall_at_300_K_percent": 40, "added_thermal_resistivity_at_300_K_m_K_per_kW": 0.53, "conductivity_at_300_K_with_part_of_the_scattering_W_per_m_K": {"the change of mass alone": 1110, "the change of the bonds alone": 884}, "other_conductivities_W_per_m_K": {"at 200 K": {"pure": 2250, "with_defects": 1040}, "at 400 K": {"pure": 770, "with_defects": 550}, "at 600 K": {"pure": 382, "with_defects": 322}, "with boundaries that limit free paths to 20 nm, at 300 K": {"pure": 24.3, "with_defects": 23.6}, "with boundaries that limit free paths to 100 nm, at 300 K": {"pure": 108, "with_defects": 98.7}, "with boundaries that limit free paths to 1000 nm, at 300 K": {"pure": 569, "with_defects": 418}}, "below_which_half_of_the_heat_is_carried_by_relaxation_times_at_300_K": {"frequency_THz": {"pure": 5.4}, "free_path_nm": {"pure": 840}}, "mean_scattering_rates_of_phonons_at_300_K_per_ns": {"1.5 THz": {"by_the_defects": 0.0072, "by_their_mass_alone": 0.00077, "by_their_bonds_alone": 0.0065, "in_the_pure_crystal": 3.5}, "2 THz": {"by_the_defects": 0.022, "by_their_mass_alone": 0.0027, "by_their_bonds_alone": 0.02, "in_the_pure_crystal": 7.3}, "3 THz": {"by_the_defects": 0.12, "by_their_mass_alone": 0.019, "by_their_bonds_alone": 0.1, "in_the_pure_crystal": 6.9}, "4 THz": {"by_the_defects": 0.78, "by_their_mass_alone": 0.13, "by_their_bonds_alone": 0.62, "in_the_pure_crystal": 4.9}, "6 THz": {"by_the_defects": 3.0, "by_their_mass_alone": 0.53, "by_their_bonds_alone": 1.6, "in_the_pure_crystal": 4.0}, "8 THz": {"by_the_defects": 12, "by_their_mass_alone": 0.8, "by_their_bonds_alone": 7.4, "in_the_pure_crystal": 11}}}, "lowest_resonance": "none up to 8.4 THz, below which over 90% of the pure crystal's heat is carried", "the_guest's_neighbours": [{"to": "4 B", "distance_Å": 2.1, "stretching_constant_eV_per_Å2": 5.2}], "As's_neighbours_in_the_pure_crystal": [{"to": "4 B", "distance_Å": 2.07, "stretching_constant_eV_per_Å2": 8.4}], "principal_stiffnesses_against_moving_that_atom_alone_eV_per_Å2": {"Se": [16.0, 16.0, 16.0], "As in the pure crystal": [19.5, 19.5, 19.5]}}}, "agreement": "At 300 K, 1e20 of these defects per cm³ lower the mean conductivity by 52% in r²SCAN, 49% in HSE06 and 40% in PBEsol. So the methods roughly agree on the added resistivity, whose largest value is 1.41 times the smallest. Beside that of the As that it replaces, the guest's mean stiffness is 21% lower in r²SCAN, 18% lower in HSE06 and 18% lower in PBEsol. In every method the change of the bonds alone scatters more than that of mass. None of them has a resonance in the range that was searched.", "structure": {"host": {"cell_in_Å": {"r²SCAN": {"a": 4.787}, "HSE06": {"a": 4.768}, "PBEsol": {"a": 4.778}}, "sites_in_r²SCAN": [["B", "4a", 0.0, 0.0, 0.0], ["As", "4c", 0.25, 0.25, 0.25]], "starting_structure": "a measured one from the Crystallography Open Database"}, "the_guest's_place_in_r²SCAN_as_fractions_of_the_cell": [0.25, 0.25, 0.25], "nearby_atoms_in_r²SCAN_in_Å_from_the_guest_with_x_along_a_and_y_in_the_plane_of_a_and_b": [["Se", 0.0, 0.0, 0.0], ["B", -1.22, -1.22, -1.22], ["B", 1.22, 1.22, -1.22], ["B", 1.22, -1.22, 1.22], ["B", -1.22, 1.22, 1.22], ["As", 2.4, 2.4, 0.01], ["As", -0.01, 2.4, -2.4], ["As", 2.4, -0.01, -2.4], ["As", -2.4, -2.4, 0.01], ["As", -2.4, 0.01, -2.4], ["As", 2.4, 0.01, 2.4], ["As", -0.01, -2.4, 2.4], ["As", 2.4, -2.4, -0.01], ["As", 0.01, -2.4, -2.4], ["As", -2.4, 2.4, -0.01], ["As", -2.4, -0.01, 2.4], ["As", 0.01, 2.4, 2.4]]}, "notes": {"on all the methods": ["These values are for this defect alone, spread at random, with no clusters or precipitates. The higher concentrations may be far more than the crystal can dissolve.", "A charged defect comes with free carriers or with other defects that balance its charge, and their own scattering is left out, as is any heat that carriers conduct. For a shallow dopant, the free carriers can scatter more than the dopant does.", "Spin–orbit coupling is left out.", "In r²SCAN, the added resistivity at 1e20 per cm³ changes by 1.4% without the finest mesh of wavevectors, by relaxation times, and by 5.5% if the second neighbours' own force constants come from the strain alone.", "The pure crystal's own force constants and scattering rates were calculated once beforehand, in 80 core-hours, which the runs below leave out.", "VASP prints its BRMIX warning once in a charged cell's first, rough run, since that starts from neutral atoms' density. That one is harmless."]}, "run_times": ["r²SCAN relaxation in VASP, 2 runs (64 to 216 atoms): 125 to 311 s each on 32 vCPUs (AMD EPYC, Intel Xeon).", "r²SCAN relaxation in VASP (64 atoms): 47 s on 16 vCPUs (AMD EPYC).", "r²SCAN force constants in VASP (64 atoms): 365 s on 16 vCPUs (Intel Xeon).", "the change in the force constants, and the supercell's stability, 4 runs: 2 to 3 s each on 4 vCPUs (AMD EPYC, Intel Xeon).", "r²SCAN force constants in VASP (216 atoms): 1,072 s on 32 vCPUs (AMD EPYC).", "the T-matrix, and the Boltzmann equation in phono3py, 3 runs: 264 to 362 s each on 16 vCPUs (AMD EPYC, Intel Xeon).", "the scattering's phase shifts, for any resonances, 3 runs: 79 to 121 s each on 16 vCPUs (AMD EPYC, Intel Xeon).", "HSE06 relaxation in VASP (64 atoms): 213 s on 16 vCPUs (AMD EPYC).", "HSE06 force constants in VASP (64 atoms): 908 s on 16 vCPUs (Intel Xeon).", "PBEsol relaxation in VASP (64 atoms): 42 s on 16 vCPUs (AMD EPYC).", "PBEsol force constants in VASP (64 atoms): 91 s on 16 vCPUs (Intel Xeon)."]}